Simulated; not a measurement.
{"formula": "KCaPu2Br8", "space_group": "P2/m", "property": "band gap", "method": {"name": "HSE06, without phonons or spin–orbit coupling", "program": "dft", "known_error": "We have no test on such magnets, and in our tests on four magnetic dioxides of actinides HSE06 missed the measured gap by 0.3 eV on average."}, "notes": ["HSE06 with spin–orbit coupling isn't set up here for magnets.", "Spin–orbit coupling, which is left out, splits a partly filled f shell, and may change this gap markedly.", "Coordinates of k are in the reciprocal axes of the conventional cell.", "The remaining notes are on the crystal's structure and ground state.", "A partly filled 5f shell has several states in r²SCAN, and a calculation can end in one that is up to 0.1 eV per atom above the lowest, with another gap and another ranking of the magnetic orders. In our tests, r²SCAN's volumes for metals with moments on plutonium ran from 6% too small to 10% too large. In our tests, r²SCAN put plutonium's dihalides, Pu₂Cl₅ and Pu₂Br₅ 50 to 150 meV per atom below mixtures of the metal and the trihalide. That is doubtful, since a study of the phase diagram of Pu and PuCl₃ found no lower chloride (Los Alamos report LADC-5728).", "The ground state's moments on plutonium are the spins alone, without the orbital moments that spin–orbit coupling brings. The real moments on plutonium, and their order, may be quite different, and in many such metals they vanish.", "Without a U, r²SCAN+rVV10 can turn an insulating oxide or halide with moments into a metal.", "r²SCAN+rVV10 can give a metal moments that are too large, or that the real one lacks, and can choose the wrong order."], "caution": "The crystal's structure or ground state is in some doubt; see the notes after the results.", "structure": {"cell": {"a": 6.714, "b": 9.012, "c": 6.999, "beta": 91.15}, "sites": [["K", "1a", 0, 0, 0], ["Ca", "1b", 0, 0.5, 0], ["Pu", "2l", 0.5, 0.252, 0.5], ["Br", "2m", 0.2592, 0, 0.6284], ["Br", "2n", 0.2506, 0.5, 0.6538], ["Br", "4o", 0.2539, 0.2727, 0.1533]], "relaxed_in": "r²SCAN+rVV10", "starting_structure": "a calculated one from the Alexandria database"}, "values": {"band_gap_eV": 0.13, "gap_type": "direct", "valence_top_at": "zone-boundary point k = (0, 0.5, 0)", "conduction_bottom_at": "zone-boundary point k = (0, 0.5, 0)", "least_direct_gap_eV": 0.13, "band_gap_with_spin_orbit_eV": null}, "ground_state": {"method": "r²SCAN+rVV10", "program": "dft", "energy_above_hull_meV_per_atom": 49, "band_gap_eV": 0.0, "band_gap_with_spin_orbit_eV": 0.0, "magnetic_order": "ferromagnetic", "kind_of_order_is_decided_in_this_method": false}, "notes_on_the_results": {"notes": ["Both edges belong to the majority spin.", "The conduction bands are as low at the zone-boundary point k = (0.5, 0.5, 0), to within 0.01 eV.", "The remaining notes are on the crystal's structure and ground state.", "The magnetic order is undecided, since the lowest states are too close to rank with confidence.", "The ground state's Fermi level lies about 0.1 eV above a gap of about 0.4 eV, with 1 electron between them for every 12 atoms. DFT can miss strong correlation in the 5f bands of plutonium, so the real states at the Fermi level may be quite different.", "Spin–orbit coupling takes the ground state's density of states at the Fermi level from 0.43 to 0.76 per eV per atom. So large a change may come from a sharp peak, and is then unreliable."]}, "run_times": {"this_property": ["HSE06 single point with band energies, 3 runs (12 atoms, 32 k-points, spin-polarised): from 4.7 min to 51 min (both of those: bands at 1 k-point) on 32 vCPUs (Intel Xeon), summing to 63 min.", "PBEsol+U single point, 2 runs (12 atoms, 8 k-points, spin-polarised): 39 s to 2.0 min each on 4 vCPUs (Intel Xeon).", "PBEsol+U search for the lowest filling of the orbitals (12 atoms, 8 k-points, spin-polarised, light settings): 6.2 min on 4 vCPUs (Intel Xeon).", "Together these used 34 vCPU-hours."]}}